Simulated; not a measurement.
{"formula": "Cs3NaU3S8", "space_group": "R-3m", "property": "magnetic ground state among collinear orders", "method": {"name": "r²SCAN+rVV10", "program": "dft", "known_error": "On compounds of Ce, Yb and the actinides in our tests, it told rightly whether a magnet has a net moment or is an antiferromagnet in 29 of 41, and gave moments to 30 of 43 that have no magnetic order. Its competing phases and elements may have used any of our builds. Put on one zero, their energies agreed within 0.13 meV per atom in nine of ten, but about one magnetic run in fifty ended in another state."}, "notes": ["The moments are spins alone, and a site's is that within a sphere whose radius is about 0.4 of its atom's shortest bond.", "A label such as S1 counts that element's sites, in the structure's order.", "The values with spin–orbit coupling rest on a further run, with no atom moved and the spins started along c. All the others leave it out. A small change in an actinide's spin doesn't show that the coupling matters little.", "A partly filled 5f shell has several states in r²SCAN, and a calculation can end in one that is up to 0.1 eV per atom above the lowest, with another gap and another ranking of the magnetic orders.", "The moments on uranium are the spins alone, without the orbital moment, which opposes the spin and is usually as large or larger. The real moments on uranium, and their order, may be quite different, or they may vanish.", "r²SCAN puts the filled 5f levels of uranium too high and the empty ones too low, so the real gap may be much wider than r²SCAN's.", "With spin–orbit coupling a gap in r²SCAN+rVV10 is usually too narrow, so it needn't be nearer the real one than the gap without."], "caution": "Some of these results are doubtful; see the notes after them.", "values": {"magnetic_order": "ferromagnetic", "kind_of_order_is_decided_in_this_method": false, "net_moment_μB_per_formula_unit": 6.0, "magnetisation_T": 0.15, "site_moments_μB": {"U": 1.92, "S1": -0.05, "S2": -0.07}, "with_spin_orbit": {"sizes_of_spin_moments_μB": {"U": 1.78}, "net_spin_moment_μB_per_formula_unit": 5.66}, "without_it_on_the_same_k_points": {"sizes_of_spin_moments_μB": {"U": 1.92}, "net_spin_moment_μB_per_formula_unit": 6.0}}, "structure": {"cell": {"a": 8.157, "c": 23.989}, "sites": [["Cs", "9d", 0.5, 0, 0.5], ["Na", "3a", 0, 0, 0], ["U", "9e", 0.5, 0, 0], ["S", "6c", 0, 0, 0.2722], ["S", "18h", 0.1554, 0.8446, 0.6068]], "relaxed_in": "r²SCAN+rVV10", "starting_structure": "a calculated one from the Alexandria database"}, "ground_state": {"method": "r²SCAN+rVV10", "program": "dft", "energy_above_hull_meV_per_atom": 19}, "notes_on_the_results": {"notes": ["By their coarse meshes of k-points, the list's energies can be several meV off.", "The magnetic order is undecided, since the lowest states are too close to rank with confidence. One of them has opposed spins and no net moment, and the values are for another.", "No state is clearly lower than this one, of those found from seven collinear starts. The list's distances and energies, per U, are from rougher runs with fewer k-points, on the structure relaxed from parallel spins. With the full k-points, and relaxed only where that promised a gain, the best other state lies 0.1 meV per U lower. That is so slight that parallel spins are shown by convention. The list leaves out further states, from +43 up."]}}